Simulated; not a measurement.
{"formula": "Pd3P", "space_group": "Pnma", "property": "orbital make-up of the electronic states", "method": {"name": "r²SCAN, with Löwdin's projections of the states", "program": "our DFT code", "known_error": "In our tests on 61 crystals, our DFT code and VASP agreed within 0.05 eV on a centre and 1 point on a share nine times in ten, but another choice of orbitals often changes a share by 10 to 60% of itself, and typically moves a centre by 0.1 eV, or by 0.3 for an early metal's d and 0.7 for a metal's p."}, "notes": ["Our DFT code projects the states on free atoms' orbitals, made orthogonal by Löwdin's method, and our own script averages over energy, so counts and shares are approximate.", "A shell's centre is the mean energy of the middle 80% of its filled states, over all its element's atoms, and its marks are the means around their 10% and 90% points. Its count includes its share of the bonds, so a formally empty shell has one too.", "Energies are from the Fermi level, and states are counted down to −12 eV, or −17 for P 3p. A shell may have gaps between its marks, so its centre is a mean and needn't be a level. Weight in a distant band can pull a mark far out, and the centre too.", "Densities of states are of both spins, and are converged to about 5%, except beside narrow peaks and in dips. Those at the Fermi level are averaged over about 0.1 eV, so beside a steep edge they take in its tail.", "The rest of the states lies in shells that aren't named, such as most elements' outer s, or in no orbital, as between the atoms. Most metals' empty p shells aren't projected on, so their neighbours' counts and shares take in part of that weight."], "caution": "The crystal's structure or ground state is in some doubt; see the notes after the results.", "structure": {"cell": {"a": 6.034, "b": 7.455, "c": 5.21}, "sites": [["Pd", "4c", 0.0277, 0.25, 0.1299], ["Pd", "8d", 0.1729, 0.0632, 0.6637], ["P", "4c", 0.3812, 0.25, 0.959]], "relaxed_in": "r²SCAN", "starting_structure": "a measured one from the Crystallography Open Database"}, "values": {"filled_shells": {"Pd 4d": {"electrons_per_atom": 9.2, "centre_eV": -3.32, "lower_mark_eV": -5.6, "upper_mark_eV": -1.5}, "P 3p": {"electrons_per_atom": 3.4, "centre_eV": -5.73, "lower_mark_eV": -7.4, "upper_mark_eV": -1.3}}, "states_at_the_fermi_level_per_eV_per_atom": 0.32, "mean_states_per_eV_per_atom_in_ranges_from_the_fermi_level": {"−1.5 to 0 eV": 0.54, "−0.3 to 0 eV": 0.34, "0 to 0.3 eV": 0.37, "0 to 1.5 eV": 0.34}, "shares_at_the_fermi_level_percent": {"Pd 4d": 52, "P 3p": 26, "the rest": 22}, "states_at_the_fermi_level_per_eV_per_atom_of_its_element": {"Pd 4d": 0.23, "P 3p": 0.33}}, "ground_state": {"method": "r²SCAN", "program": "our DFT code", "energy_above_hull_meV_per_atom": 0, "magnetic_order": "none"}, "notes_on_the_results": {"notes": ["Within 1.5 eV of the Fermi level the density of states, per eV and atom and averaged over about 0.1 eV, is highest (1.27) at the lower end of that range. Within 1.5 eV of the Fermi level it is lowest (0.29) at +1.25 eV.", "The remaining notes are on the crystal's structure and ground state.", "Learned potentials relaxed some other structures of this formula and put them higher, and DFT didn't calculate them, so one may still be lower."]}, "run_times": {"this_property": ["Our DFT code, r²SCAN single point with density of states (16 atoms, 210 k-points, 1,287-point k-mesh for the density of states): 42 s on 16 vCPUs (AMD EPYC)."]}}